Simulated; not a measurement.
{"formula": "TlAgBeBr4", "space_group": "P2_1/m", "property": "orbital make-up of the electronic states", "method": {"name": "r²SCAN+rVV10, with Löwdin's projections of the states", "program": "our DFT code", "known_error": "In our tests on 61 crystals, our DFT code and VASP agreed within 0.05 eV on a centre and 1 point on a share nine times in ten, but another choice of orbitals often changes a share by 10 to 60% of itself, and typically moves a centre by 0.1 eV, or by 0.3 for an early metal's d and 0.7 for a metal's p."}, "notes": ["Our DFT code projects the states on free atoms' orbitals, made orthogonal by Löwdin's method, and our own script averages over energy, so counts and shares are approximate.", "A shell's centre is the mean energy of the middle 80% of its filled states, over all its element's atoms, and its marks are the means around their 10% and 90% points. Its count includes its share of the bonds, so a formally empty shell has one too.", "Energies are from the valence-band top, and states are counted down to −12 eV, or −17 for Tl 6s, Tl 6p and Br 4p. A shell may have gaps between its marks, so its centre is a mean and needn't be a level. Weight in a distant band can pull a mark far out, and the centre too.", "The shares of the highest filled and the lowest empty state are means over any states that are degenerate with them. Those within 0.3 eV can differ, since a flatter band nearby can outweigh that state.", "These states are calculated without spin–orbit coupling, which would split Br 4p and Tl 6p.", "The remaining notes are on the crystal's structure and ground state.", "r²SCAN+rVV10 puts Cu's and Ag's filled d levels too high, so such a compound's gap is typically 1 to 2 eV too narrow, and can close.", "With spin–orbit coupling a gap in r²SCAN+rVV10 is usually too narrow, so it needn't be nearer the real one than the gap without."], "caution": "Some of these results are doubtful; see the notes after them.", "values": {"filled_shells": {"Tl 6s": {"electrons_per_atom": 2.0, "centre_eV": -3.67, "lower_mark_eV": -5.0, "upper_mark_eV": -0.9}, "Tl 6p": {"electrons_per_atom": 0.7, "centre_eV": null, "lower_mark_eV": null, "upper_mark_eV": -0.8}, "Ag 4d": {"electrons_per_atom": 9.9, "centre_eV": -1.8, "lower_mark_eV": -3.0, "upper_mark_eV": -0.4}, "Br 4p": {"electrons_per_atom": 5.3, "centre_eV": -2.06, "lower_mark_eV": -4.1, "upper_mark_eV": -0.4}}, "shares_within_0.3_eV_of_the_valence_band_top_percent": {"Br 4p": 64, "Ag 4d": 31, "Tl 6s": 2, "Tl 6p": 1, "the rest": 2}, "shares_within_0.3_eV_of_the_conduction_band_bottom_percent": {"Tl 6p": 47, "Br 4p": 6, "the rest": 47}, "shares_of_the_highest_filled_state_percent": {"Br 4p": 68, "Ag 4d": 31, "the rest": 1}, "shares_of_the_lowest_empty_state_percent": {"Tl 6p": 41, "Br 4p": 4, "the rest": 55}}, "structure": {"cell": {"a": 6.37, "b": 7.126, "c": 8.75, "beta": 108}, "sites": [["Tl", "2e", 0.2471, 0.25, 0.069], ["Ag", "2e", 0.2131, 0.25, 0.5448], ["Be", "2e", 0.8008, 0.25, 0.6887], ["Br", "2e", 0.5713, 0.25, 0.4468], ["Br", "2e", 0.6364, 0.25, 0.8729], ["Br", "4f", 0.0238, 0.0059, 0.7237]], "relaxed_in": "r²SCAN+rVV10", "starting_structure": "a calculated one from the Alexandria database"}, "ground_state": {"method": "r²SCAN+rVV10", "program": "our DFT code", "energy_above_hull_meV_per_atom": 20, "magnetic_order": "none"}, "notes_on_the_results": {"notes": ["Part of Tl 6p lies far down, among the s bands, which pull its lower mark down to −14.4 eV, and can pull its centre too, which comes out at −4.25 eV, so neither is given as a value.", "The rest of the states lies in shells that aren't named, such as most elements' outer s, or in no orbital, as between the atoms. At the conduction-band bottom it is so large that the named shells are a poor description. Most metals' empty p shells aren't projected on, so their neighbours' counts and shares take in part of that weight."]}, "run_times": {"this_property": ["Our DFT code, r²SCAN+rVV10 single point with density of states (14 atoms, 48 k-points, 504-point k-mesh for the density of states): 38 s on 16 vCPUs (Intel Xeon)."]}}